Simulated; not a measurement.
{"formula": "Cd4Te3S", "space_group": "Pmm2", "property": "point defect", "of": {"defect": "F on S's site"}, "method": {"name": "r²SCAN+rVV10 supercell at one k-point, searched from several starting structures in PBEsol, corrected for its size, and set against HSE06's band edges", "program": "VASP 6.6.1, with our DFT code for the band edges and the permittivity, and pydefect 0.10.1 for the correction", "known_error": "Twenty donors' levels were 0.15 eV from measured ones on average, but the seven deeper than 0.1 eV were 0.4 off and the worst 1.4; formation energies were 0.5 eV off for Schottky and Frenkel pairs, nearly all in halides, and a like calculation of neutral oxygen vacancies was 0.8 eV off."}, "notes": ["Charges from +1 to −1 were calculated, in a supercell of 48 atoms whose images lie 11.0 Å apart. There, at one mean-value k-point, away from Γ, VASP relaxed eleven defect structures with PBEsol, and then, with r²SCAN+rVV10, the best at each charge that the defect held. A relaxation stops, often at its first step in the second functional, once it is predicted to gain under 4 meV more in the first or 8 meV in the second, and that gain is counted. One that runs out of steps may have up to 50 meV left. The size correction (after Kumagai and Oba) uses a static permittivity of 10.3 to 10.6 by axis.", "F₂ is taken as no richer than at 1000 K and 1 bar, and all else is at 0 K.", "Only the nearest neighbours are listed, so longer bonds may be left out.", "The remaining notes are on the crystal's structure and ground state.", "Without spin–orbit coupling, a narrow gap in r²SCAN+rVV10 of a compound of Sb, Te, Hg or Tl can be too wide as well as too narrow.", "With spin–orbit coupling a gap in r²SCAN+rVV10 is usually too narrow, so it needn't be nearer the real one than the gap without."], "caution": "The crystal's structure or ground state is in some doubt; see the notes after the results.", "structure": {"cell": {"a": 4.493, "b": 9.017, "c": 6.305}, "sites": [["Cd", "1a", 0, 0, 0], ["Cd", "1b", 0, 0.5, 0.0561], ["Cd", "2h", 0.5, 0.2697, 0.4989], ["Te", "1c", 0.5, 0, 0.2673], ["Te", "2g", 0, 0.2628, 0.7653], ["S", "1d", 0.5, 0.5, 0.2623]], "relaxed_in": "r²SCAN+rVV10", "starting_structure": "a calculated one, made by putting other elements into a structure from the Materials Project or the Crystallography Open Database and relaxing it with the learned potential PET-OMat"}, "values": {"host_band_gap_eV": 1.35, "stable_charges": [1, -1], "transition_levels": [{"charges": "+1/-1", "above_valence_band_eV": 1.01, "below_conduction_band_eV": 0.34}], "formation_energy_with_fermi_level_at_valence_band_top_eV": {"+1": 0.3, "0": 1.49, "-1": 2.31}, "formation_energy_with_fermi_level_in_mid_gap_eV": 0.98, "growth_for_these_energies": {"favours_the_defect": "most", "chemical_potentials_from_elements_at_0_K_eV": {"F": -3.79, "S": -1.57}, "in_equilibrium_with": ["the phases into which the crystal would decompose, in its place", "elemental Cd", "solid CdS from the Materials Project", "solid CdF₂ from the Materials Project"]}, "capture_of_a_carrier": {"charge_before": -1, "captures": "hole", "zero_phonon_line_eV": 0.83, "relaxation_energy_eV": 0.38, "mean_phonon_energy_meV": 17, "huang_rhys_factor": 22.6, "classical_barrier_to_nonradiative_capture_eV": 0.13, "emission_peak_if_radiative_eV": 0.45, "emission_width_at_300_K_eV": 0.34}}, "ground_state": {"method": "r²SCAN+rVV10", "program": "our DFT code", "energy_above_hull_meV_per_atom": 21, "magnetic_order": "none"}, "notes_on_the_results": {"notes": ["Aligned by the mean electrostatic potential, HSE06's valence-band top lies 0.23 eV below r²SCAN+rVV10's, and its conduction-band bottom 0.20 eV above r²SCAN+rVV10's, whose gap is 0.92 eV with the supercell's settings. These values leave out spin–orbit coupling, which narrows the ground state's gap by 0.18 eV. Unless it is said below, a deep level stays put while those edges move, so its depth changes by that edge's shift.", "The level (+1/−1) takes more than one electron at once (negative U), and there the charge 0 lies 0.18 eV higher.", "At a charge of +1, it has 2 Cd at 2.22 Å, where S had 4 Cd at 2.56 to 2.60 Å (of which 2 Cd are now 3.47 to 3.75 Å away), and lies 0.6 Å off the site, and 2 Cd atoms have moved 0.7 to 0.8 Å away from the defect's site. At a charge of −1, it has 3 Cd at 2.20 to 2.72 Å, where S had 4 Cd at 2.56 to 2.60 Å (of which 1 Cd is now 3.41 Å away), and lies 1.2 Å off the site, and one Cd atom has moved 0.9 Å towards the defect's site.", "These energies put the crystal 21 meV per atom above its competing phases of other formulas, which is within the functional's error, so it is taken as level with them, which narrows the chemical potentials' range or fixes them.", "At a charge of −1 the defect can capture a hole from the valence-band top, which frees 0.83 eV. The atoms then move, by 5.5 amu^½ Å in mass-weighted distance, and give 0.38 eV to phonons, so the emission peaks at 0.45 eV. Of that relaxation, 0.06 eV is the correction for the cell's size, mostly for the ions' polarisation beyond it. The motion and its forces are only those within the cell. By the forces that set off that motion, the phonons' mean energy is 17 meV, and so the Huang–Rhys factor is 23. That makes the band 0.19 eV wide at half its height in the cold, and 0.34 eV at 300 K. The two states' parabolas cross 0.13 eV up, which is the classical barrier to capture without light. Any error in HSE06's gap passes into these energies. This capture is at the level (0/−1), 0.83 eV above the valence-band top and 0.52 eV below the conduction-band bottom. That isn't among the levels above, since the state at a charge of 0 misses being stable by 0.18 eV where it comes nearest. In that state, with one unpaired electron and 59% of the atoms' spin on two Cd and two Te, it has 3 Cd at 2.27 to 2.49 Å, where S had 4 Cd at 2.56 to 2.60 Å (of which 1 Cd is now 3.33 Å away), and lies 0.8 Å off the site. Stiff modes rule the phonons' mean energy, so the Huang–Rhys factor is a lower bound. In our tests in GaN, this method's emission peaks were 0.15 to 0.9 eV too low.", "The remaining notes are on the crystal's structure and ground state.", "Another structure of this formula, one from Alexandria in space group Pmn2_1, lies 7 meV per atom below the crystal."]}, "run_times": {"this_property": ["Our DFT code, r²SCAN single point, 2 runs (8 atoms): 12 s (140 k-points) and 21 s (36 k-points) on 4 vCPUs (AMD EPYC).", "Our DFT code, r²SCAN single point with band energies, 4 runs (8 atoms): from 11 s (96 k-points, bands at 4 k-points) to 65 s (96 k-points, bands at 108 k-points) on 4 vCPUs, summing to 2.3 min.", "Our DFT code, HSE06 single point (8 atoms, 72 k-points): 81 s on 16 vCPUs (AMD EPYC).", "Our DFT code, r²SCAN DFPT Γ-point phonons, permittivity and Born charges with their ground state (8 atoms, 96 k-points, 350-point k-mesh for the density and further k-points of its own for the field's response): 9.9 min on 4 vCPUs (Intel Xeon Platinum 8488C).", "pydefect, finite-size charge corrections, 11 runs: 2 s each on 4 vCPUs (AMD EPYC), summing to 22 s.", "Its runs, timed or not, include those on the perfect crystal, and any on an element, but not those behind its hull of competing phases."]}}